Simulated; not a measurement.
{"formula": "SrC", "space_group": "C2/m", "property": "relaxed structure and formation energy", "method": {"name": "r²SCAN+rVV10", "program": "dft", "known_error": "On layered crystals in our tests, it missed measured formation enthalpies by 0.08 eV per atom and volumes by 1.9% on average. Its competing phases and elements may have used any of our builds. Put on one zero, their energies agreed within 0.13 meV per atom in nine of ten, but about one magnetic run in fifty ended in another state."}, "notes": ["A learned potential took the relaxation's first steps, and DFT finished it. No distortion of lower symmetry was looked for, except any that an order of spins or orbitals brings, so the crystal may be unstable against one.", "The hull is built from a list of measured and predicted phases of these elements, in the same method. Most of those were relaxed by a learned potential and then loosely by DFT, which in a few left the potential's cell as it was.", "The states at the Fermi level are averaged over about 0.1 eV.", "Our list of phases has no other structure of this formula, so none was compared."], "caution": "Some of these results are doubtful; see the notes after them.", "values": {"formation_energy_eV_per_atom": -0.09, "energy_above_hull_meV_per_atom": 71, "cohesive_energy_eV_per_atom": 4.92, "band_gap_eV": 0.0, "states_at_fermi_level_per_eV_per_atom": 0.54, "unenhanced_sommerfeld_coefficient_mJ_per_K2_per_mol_of_atoms": 1.28, "density_g_per_cm3": 3.0, "volume_Å3_per_atom": 27.61, "magnetic_order": "none", "dimensions_of_bonding": 2, "is_polar": false, "nearest_neighbours_Å": {"C–C": 1.28, "Sr–C": 2.65}, "neighbours": {"Sr": "5 C (1 at 2.65, 2 at 2.83 and 2 at 2.87 Å)", "C": "1 C at 1.28 Å and 5 Sr (1 at 2.65, 2 at 2.83 and 2 at 2.87 Å)"}, "shortest_distances_of_other_pairs_Å": {"Sr–Sr": 3.88}, "lowest_mixture_of_other_formulas": [{"formula": "Sr2C3", "space_group": "C2/m", "share_of_atoms": 0.833, "formation_energy_eV_per_atom": -0.194, "structure_is_from": "our own calculations"}, {"formula": "Sr", "share_of_atoms": 0.167}], "energy_above_that_mixture_meV_per_atom": 71}, "structure": {"cell": {"a": 7.667, "b": 3.987, "c": 7.23, "beta": 91.24}, "sites": [["Sr", "4i", 0.1353, 0, 0.2297], ["C", "4i", 0.432, 0, 0.0493]], "relaxed_in": "r²SCAN+rVV10", "before_relaxation": {"source": "a calculated one from the Alexandria database", "space_group": "C2/m", "cell": {"a": 7.7, "b": 4.027, "c": 7.25, "beta": 91.65}, "sites": [["Sr", "4i", 0.1379, 0, 0.2304], ["C", "4i", 0.4325, 0, 0.0501]]}}, "notes_on_the_results": {"notes": ["Through its 5 C, Sr shares a face with 1 Sr, edges with 6 Sr, and corners with 4 Sr (Sr–C–Sr 104°).", "The strongest bonds, judged by their lengths, form layers, and the shortest contact between those is Sr–Sr at 4.46 Å.", "The formation energy is relative to fcc Sr (ferromagnetic in r²SCAN+rVV10, unlike the real metal; the moments lower that metal by about 8 meV per Sr atom) and graphite.", "No moments survive from a start with parallel spins.", "The Sr–Sr contact of 4.46 Å isn't counted as a bond, but is at most 5% longer than the bonds in Sr metal, so the crystal's bonding may well be three-dimensional after all."]}, "run_times": {"relaxation_and_ground_state": ["The learned potential PET-MAD, first guess at the structure, which DFT may not use (4 atoms): 10 s on 4 vCPUs (Intel Xeon).", "r²SCAN+rVV10 single point, 3 runs (4 atoms): from 8 s (324 k-points, light settings) to 13 s (324 k-points, spin-polarised, light settings) on 4 vCPUs (AMD EPYC), summing to 32 s.", "r²SCAN+rVV10 relaxation, 2 runs (4 atoms): 9 s (360 k-points, 7 steps) and 18 s (2,000 k-points, 5 steps) on 16 vCPUs (AMD EPYC).", "r²SCAN+rVV10 single point with band energies (4 atoms, 432 k-points, bands at 556 k-points): 7 s on 16 vCPUs (AMD EPYC).", "Together these used 12 vCPU-minutes."]}}